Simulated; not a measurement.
{"fragment": "CO", "formula": "CO", "covered_by": "O*, 10 in the cell, or 9.1 a nm²", "face": "Ir(211)", "about": "Part of a network of reactions for the thermal atomic layer deposition of Ir on itself. The slab was cut from the crystal at rev-vdW-DF2's lattice (a = 3.859 Å), and is 8.5 Å thick, with its lowest 50% of atoms held. It has (111) terraces three atoms wide, between (100) steps. In rev-vdW-DF2's tests of this slab with Cl, CO and an adatom, a finer k-mesh than the energies' moved an energy of adsorption by up to 0.008 eV (0.4%), a wider cell (where the site was the same) by 0.009 eV (0.5%), and more held layers by 0.02 eV (1.2%), where the percentages are of those energies' mean size.", "method": "Plane-wave PAW DFT in our DFT code. rev-vdW-DF2 made the structures and vibrations, from starts that learned potentials proposed, and r²SCAN+rVV10, optB88-vdW and RPBE are single points on those structures. optB88-vdW is close kin to rev-vdW-DF2, so their agreement shows little. RPBE has no dispersion, so it binds large fragments too weakly, to the slab and to each other. A star marks what is adsorbed. Energies are electronic, with no zero-point energy unless they say so. PET-MAD ran with D3 dispersion. The slab is Ir72, with its lowest 36 atoms held, in a cell of 1.09 nm² by 25 Å, with a dipole correction. Its k-mesh is 2×2 shifted for structures and 3×3 shifted for energies, which are extrapolated from a Gaussian smearing of 0.2 eV. Each energy had a search for lower electronic states. rev-vdW-DF2's also tested for a magnet, and the other methods have spin only where it found one. In a bond or a structure the slab's atoms are marked (s) and the layer's (l), and z is from the slab's highest atom under the layer alone. Atoms count as bonded within 1.22 times the sum of their covalent radii plus 0.1 Å, and hollows of different stacking aren't told apart. Wavenumbers are with the slab held still, so by the reduced mass the stretch of a bond to one of its atoms is too low, by up to about half where that atom is much the lighter. The layer is held still too, so the stretch of a heavy atom's bond to one of its light atoms can be several times too low. The layer's copies are spectators, and whatever the equation names is added to them. Every structure has that same count, which stay whole on the slab but are arranged anew, and its energy is taken against the layer alone, as its own search arranged it, which needn't be the lowest way. What is added can squeeze the spectators into the rest of a small cell, which can cost more than on a wide face at this coverage. Only a metal atom that is added, bare or in a complex, may bond to spectators, and not if one of its ligands is their like. Any other bond to one counts as another species, and so as another step. Whether such a layer would form, or last at a process's temperature, isn't tested here.", "the_layer_alone_in_rev-vdW-DF2": {"copies_by_their_bonds": {"O to 2 Ir": 6, "O to 3 Ir": 4}}, "known_errors": ["Against 9 binding energies of H, O and small molecules on Ru, Rh and Ir, derived from measurements, the mean absolute error was 0.33 eV (29% of the mean size) in rev-vdW-DF2, 0.49 (43%) in r²SCAN+rVV10, 0.33 (29%) in optB88-vdW and 0.29 (25%) in RPBE. In rev-vdW-DF2, all of them were too strong. RPBE's error is mostly that of NH₃ and two alkanes, which it binds too weakly or not at all. In rev-vdW-DF2, 7 differences between them of over 0.2 eV (0.61 on average) were 25% off, and 100% had the right sign. So rev-vdW-DF2 missed our pass mark (0.2 eV and 25%, with differences under 50% off and 85% right in sign). Trends between faces are barely tested. No measured case had a halogen, a precursor or a large ligand, or was on Mo or a compound.", "That check is of clean faces. Among spectators only two values were checked, water's binding among O on Ru and CO's barrier to burning among O on Rh (with 0.44 of a layer, against the measured 0.5), and the mean absolute error was 0.18 eV (20% of the mean size) in rev-vdW-DF2, 0.33 (37%) in r²SCAN+rVV10, 0.18 (21%) in optB88-vdW and 0.27 (30%) in RPBE. These are too few for a pass.", "A lower arrangement may exist. A fragment that is no step's reactant has seldom had such a start.", "Of 161 random states and tops on covered faces, a search twice as long from another seed found one lower by over 0.1 eV for 29 (18%), by 1.12 eV at most, and only a higher one for 25. It found one for 1 of the 2 that had none.", "In 14 random cases with no spin in the narrower cells, VASP's r²SCAN+rVV10 gave the saddles' heights over their two ends within 0.008 eV of this program's on average (1.0% of their mean size), and 0.04 eV at worst."], "search": "The learned potential PET-MAD relaxed 68 starts, and then 48 changes to the lowest. Another learned potential relaxed the lowest again. DFT relaxed 5 of the proposed structures.", "reaction": "CO(g) → CO*", "its_energy_eV": {"covered": {"rev-vdW-DF2": -1.87, "r²SCAN+rVV10": -2.19, "optB88-vdW": -1.81, "RPBE": -1.29, "range": "0.90 eV, 50% of their mean size (0.38 eV without RPBE)", "signs": "agree"}, "clean": {"rev-vdW-DF2": -2.45, "r²SCAN+rVV10": -2.71, "optB88-vdW": -2.4, "RPBE": -2.14}}, "rise_from_the_clean_face_eV": {"rev-vdW-DF2": 0.59, "r²SCAN+rVV10": 0.53, "optB88-vdW": 0.59, "RPBE": 0.85, "range": "0.32 eV, 50% of their mean size (0.06 eV without RPBE)", "signs": "agree"}, "in_rev-vdW-DF2": {"bonded": "C to 1 Ir", "bonded_on_the_clean_face": "C to 1 Ir", "bonds_to_the_slab_Å": {"C1–Ir(s)": [1.87]}, "own_bonds_Å": {"C1–O2": 1.15}, "bader_charge_e": -0.03, "bader_charges_e": {"C1": 1.01, "O2": -1.04}, "work_function_eV": {"the_layer_alone": 6.91, "with_it": 6.83}, "wavenumbers_cm-1": "64 85 440 450 466 2043", "to_the_nearest_spectators_Å": ["O2–O(l) 3.10", "C1–O(l) 3.14", "C1–O(l) 3.29"], "structure_Å": "C1 0.00 0.00 1.07; O2 -0.21 -0.28 2.16; Ir(s) 0.34 0.49 -0.70; O(l) -2.15 -2.53 1.29; O(l) 1.42 -2.56 -0.07; O(l) 2.07 2.55 1.28"}, "run_times": ["a search for a fragment's layers with the learned potential PET-MAD (94 atoms): 4,144 s on 16 vCPUs (AMD EPYC).", "anneals by molecular dynamics, and relaxations with a learned potential, and not DFT (82 atoms): 104 s on one shared H100.", "relaxations with a learned potential, and not DFT, 2 runs (82 to 84 atoms): 1 s each on one shared H100.", "rev-vdW-DF2 relaxation of a slab in our DFT code, 10 runs (82 to 84 atoms): 72 to 406 s each on 16 vCPUs (AMD EPYC, Intel Xeon).", "rev-vdW-DF2 single point on a slab in our DFT code, with a search for lower electronic states, 3 runs (82 to 84 atoms): 83 to 708 s each on 16 vCPUs (AMD EPYC, Intel Xeon).", "a search for a fragment's poses with the learned potential PET-MAD (74 atoms): 159 s on 16 vCPUs (AMD EPYC).", "a search for a fragment's poses among spectators with the learned potential PET-MAD (84 atoms): 350 s on 16 vCPUs (Intel Xeon).", "r²SCAN+rVV10 single point on a slab in our DFT code, with a search for lower electronic states, 2 runs (82 to 84 atoms): 148 to 222 s each on 16 vCPUs (AMD EPYC).", "optB88-vdW single point on a slab in our DFT code, with a search for lower electronic states, 2 runs (82 to 84 atoms): 52 to 81 s each on 16 vCPUs (AMD EPYC).", "RPBE single point on a slab in our DFT code, with a search for lower electronic states, 2 runs (82 to 84 atoms): 38 to 59 s each on 16 vCPUs (AMD EPYC).", "rev-vdW-DF2 force constants of an adsorbate by finite differences in our DFT code (84 atoms): 255 s on 16 vCPUs (AMD EPYC)."]}